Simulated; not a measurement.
{"material": "amorphous B₀.₇Sc₀.₃O₀.₉₁N₀.₃₉ on 4H-SiC", "family": "amorphous insulators on GaN and silicon carbide", "design": {"channel": "4H-SiC", "host": "B", "guest": "Sc", "share": 0.3, "nitrogen": 0.3}, "what": "one periodic stack of amorphous B₀.₇Sc₀.₃O₀.₉₁N₀.₃₉ and 4H-SiC(0001), with two interfaces", "formula": "Sc16B38C120H24N24O57Si120", "method": "Quenched from the melt with the learned potential PET-MAD, and partly relaxed in r²SCAN with the channel's inner planes held. The barriers use this stack's line-up, HSE06 edges for the channel, and dielectric-dependent PBE0 edges for the vibrating glass. The channel is two mirrored halves, whose backs are capped with hydrogen and face each other across a gap.", "check_against_measurements": {"summary": "Barriers for holes were compared with 18 photoemission values from three groups, mostly of simple oxides on GaN. A change of insulator within one group's values was 0.63 eV off, against 1.03 eV for predicting no change, but among the metal oxides alone it was hardly better than predicting no change. Barriers for electrons failed the same check (1.6 eV off, no better than no change), and oxynitrides, the interface's own dipole and the other properties are unchecked.", "properties": {"barrier for holes": {"bar": "missed, with an error in a change of 0.63 eV, where 0.5 was allowed and predicting no change gives 1.03", "least_change_taken_as_resolved": "0.65 eV"}}, "failed": {"barrier for electrons": "an error in a change of 1.63 eV, against a bar of 0.50 and 1.60 for predicting no change"}}, "known_limit": "Against 12 measured cases on GaN and SiC, ten of this method's conduction edges were within about 0.8 eV, as often high as low. MgO's was about 3 eV too low, and that of an oxide of Al and Ti 1.5 eV too high. So a change in the barrier for electrons between insulators was no better than predicting none.", "caveats": ["By our own rule, a cell is partly crystallised if its cations' strongest Bragg peak is over half a perfect crystal's. Glassy ones have 0.15 to 0.4 of it, and some lie between.", "The hybrid's gaps of these glasses can miss those of real films by about 2 eV either way. Silica's is 9.9 eV against a measured 8.9 (Afanas'ev and Stesmans, 2000), and MgO's barriers on GaN are 2.3 eV for holes and 0.1 for electrons, against a measured 1.2 and 2.8 (Supardan and colleagues, 2019)."], "quench_ps": 13.8, "partly_crystallised": false, "strongest_bragg_peak_of_the_cations": 0.136, "barriers_ev": {"electrons": 1.691, "holes": 1.357}, "r2scan_gap_at_one_k_point_ev": 2.445, "largest_force_left_ev_angstrom": 0.123, "structure_from_learned_potential": {"lattice_angstrom": [[9.228, 5.328, 0.0], [-9.228, 5.328, 0.0], [0.0, 0.0, 45.708]], "sites_fractional": [["Si", 0.9971, 0.4983, 0.5986], ["Si", 0.1629, 0.8281, 0.5984], ["Si", 0.0021, 0.9978, 0.6004], ["Si", 0.1602, 0.3268, 0.5984], ["Si", 0.3282, 0.6632, 0.5995], ["Si", 0.3282, 0.1703, 0.5982], ["Si", 0.4994, 0.4983, 0.5998], ["Si", 0.6622, 0.8312, 0.5975], ["Si", 0.4913, 0.9984, 0.5987], ["Si", 0.6649, 0.3282, 0.5997], ["Si", 0.8298, 0.6733, 0.6011], ["Si", 0.8229, 0.1643, 0.6003], ["C", 0.1646, 0.663, 0.5851], ["C", 0.3276, 0.0005, 0.5854], ["C", 0.1607, 0.1639, 0.5842], ["C", 0.3308, 0.4972, 0.5866], ["C", 0.4953, 0.8313, 0.5859], ["C", 0.5009, 0.334, 0.586], ["C", 0.6629, 0.6655, 0.5857], ["C", 0.8318, 0.9998, 0.5876], ["C", 0.6607, 0.1628, 0.5848], ["C", 0.8294, 0.5025, 0.5877], ["C", 0.9964, 0.8302, 0.5855], ["C", 0.9934, 0.3288, 0.5863], ["Si", 0.1664, 0.666, 0.5441], ["Si", 0.3323, 0.0005, 0.5443], ["Si", 0.1652, 0.1655, 0.5439], ["Si", 0.3332, 0.4996, 0.5447], ["Si", 0.4991, 0.8329, 0.5443], ["Si", 0.5005, 0.3336, 0.5445], ["Si", 0.6663, 0.6662, 0.5443], ["Si", 0.8336, 0.0006, 0.545], ["Si", 0.6656, 0.1661, 0.5441], ["Si", 0.8325, 0.5011, 0.5451], ["Si", 0.9992, 0.8326, 0.5445], ["Si", 0.9985, 0.3319, 0.5446], ["C", 0.1667, 0.5, 0.5308], ["C", 0.3333, 0.8333, 0.5308], ["C", 0.1667, 1.0, 0.5308], ["C", 0.3333, 0.3333, 0.5308], ["C", 0.5, 0.6667, 0.5308], ["C", 0.5, 0.1667, 0.5308], ["C", 0.6667, 0.5, 0.5308], ["C", 0.8333, 0.8333, 0.5308], ["C", 0.6667, 1.0, 0.5308], ["C", 0.8333, 0.3333, 0.5308], ["C", 0.0, 0.6667, 0.5308], ["C", 0.0, 0.1667, 0.5308], ["Si", 0.1667, 0.5, 0.4894], ["Si", 0.3333, 0.8333, 0.4894], ["Si", 0.1667, 1.0, 0.4894], ["Si", 0.3333, 0.3333, 0.4894], ["Si", 0.5, 0.6667, 0.4894], ["Si", 0.5, 0.1667, 0.4894], ["Si", 0.6667, 0.5, 0.4894], ["Si", 0.8333, 0.8333, 0.4894], ["Si", 0.6667, 1.0, 0.4894], ["Si", 0.8333, 0.3333, 0.4894], ["Si", 0.0, 0.6667, 0.4894], ["Si", 0.0, 0.1667, 0.4894], ["C", 0.1667, 0.6667, 0.4756], ["C", 0.3333, 0.0, 0.4756], ["C", 0.1667, 0.1667, 0.4756], ["C", 0.3333, 0.5, 0.4756], ["C", 0.5, 0.8333, 0.4756], ["C", 0.5, 0.3333, 0.4756], ["C", 0.6667, 0.6667, 0.4756], ["C", 0.8333, 0.0, 0.4756], ["C", 0.6667, 0.1667, 0.4756], ["C", 0.8333, 0.5, 0.4756], ["C", 0.0, 0.8333, 0.4756], ["C", 0.0, 0.3333, 0.4756], ["Si", 0.1667, 0.6667, 0.4343], ["Si", 0.3333, 0.0, 0.4343], ["Si", 0.1667, 0.1667, 0.4343], ["Si", 0.3333, 0.5, 0.4343], ["Si", 0.5, 0.8333, 0.4343], ["Si", 0.5, 0.3333, 0.4343], ["Si", 0.6667, 0.6667, 0.4343], ["Si", 0.8333, 0.0, 0.4343], ["Si", 0.6667, 0.1667, 0.4343], ["Si", 0.8333, 0.5, 0.4343], ["Si", 0.0, 0.8333, 0.4343], ["Si", 0.0, 0.3333, 0.4343], ["C", 1.0, 0.5, 0.4206], ["C", 0.1667, 0.8333, 0.4206], ["C", 0.0, 0.0, 0.4206], ["C", 0.1667, 0.3333, 0.4206], ["C", 0.3333, 0.6667, 0.4206], ["C", 0.3333, 0.1667, 0.4206], ["C", 0.5, 0.5, 0.4206], ["C", 0.6667, 0.8333, 0.4206], ["C", 0.5, 1.0, 0.4206], ["C", 0.6667, 0.3333, 0.4206], ["C", 0.8333, 0.6667, 0.4206], ["C", 0.8333, 0.1667, 0.4206], ["Si", 1.0, 0.5, 0.3792], ["Si", 0.1667, 0.8333, 0.3792], ["Si", 0.0, 0.0, 0.3792], ["Si", 0.1667, 0.3333, 0.3792], ["Si", 0.3333, 0.6667, 0.3792], ["Si", 0.3333, 0.1667, 0.3792], ["Si", 0.5, 0.5, 0.3792], ["Si", 0.6667, 0.8333, 0.3792], ["Si", 0.5, 1.0, 0.3792], ["Si", 0.6667, 0.3333, 0.3792], ["Si", 0.8333, 0.6667, 0.3792], ["Si", 0.8333, 0.1667, 0.3792], ["C", 0.1667, 0.6667, 0.3654], ["C", 0.3333, 0.0, 0.3654], ["C", 0.1667, 0.1667, 0.3654], ["C", 0.3333, 0.5, 0.3654], ["C", 0.5, 0.8333, 0.3654], ["C", 0.5, 0.3333, 0.3654], ["C", 0.6667, 0.6667, 0.3654], ["C", 0.8333, 0.0, 0.3654], ["C", 0.6667, 0.1667, 0.3654], ["C", 0.8333, 0.5, 0.3654], ["C", 0.0, 0.8333, 0.3654], ["C", 0.0, 0.3333, 0.3654], ["H", 0.1667, 0.6667, 0.342], ["H", 0.3333, 0.0, 0.342], ["H", 0.1667, 0.1667, 0.342], ["H", 0.3333, 0.5, 0.342], ["H", 0.5, 0.8333, 0.342], ["H", 0.5, 0.3333, 0.342], ["H", 0.6667, 0.6667, 0.342], ["H", 0.8333, 0.0, 0.342], ["H", 0.6667, 0.1667, 0.342], ["H", 0.8333, 0.5, 0.342], ["H", 0.0, 0.8333, 0.342], ["H", 0.0, 0.3333, 0.342], ["Si", 0.0019, 0.4988, 0.9975], ["Si", 0.1546, 0.8274, 0.9995], ["Si", 0.0064, 0.0073, 0.0013], ["Si", 0.1654, 0.3401, 0.9997], ["Si", 0.3385, 0.6718, 0.0002], ["Si", 0.3313, 0.1705, 0.9975], ["Si", 0.5106, 0.5188, 0.9981], ["Si", 0.674, 0.8451, 0.001], ["Si", 0.5011, 0.0055, 0.0021], ["Si", 0.6701, 0.3351, 0.0001], ["Si", 0.8326, 0.6722, 1.0], ["Si", 0.8321, 0.169, 0.0014], ["C", 0.1689, 0.669, 0.0126], ["C", 0.3286, 1.0, 0.0118], ["C", 0.171, 0.1746, 0.0135], ["C", 0.3371, 0.5044, 0.0127], ["C", 0.5032, 0.839, 0.0139], ["C", 0.5021, 0.3403, 0.0103], ["C", 0.6716, 0.6761, 0.0146], ["C", 0.8397, 0.0067, 0.0146], ["C", 0.6664, 0.17, 0.016], ["C", 0.8359, 0.5044, 0.0123], ["C", 0.9985, 0.8368, 0.0145], ["C", 0.9992, 0.3345, 0.0143], ["Si", 0.1668, 0.6667, 0.0545], ["Si", 0.3319, 0.9999, 0.0545], ["Si", 0.1677, 0.1685, 0.055], ["Si", 0.334, 0.5004, 0.0547], ["Si", 0.5004, 0.8341, 0.0554], ["Si", 0.5, 0.3347, 0.0539], ["Si", 0.6676, 0.6681, 0.0554], ["Si", 0.8348, 0.0012, 0.0556], ["Si", 0.667, 0.1675, 0.0562], ["Si", 0.834, 0.5006, 0.0543], ["Si", 0.9995, 0.8336, 0.0554], ["Si", 0.9998, 0.3336, 0.0551], ["C", 0.1667, 0.5, 0.0687], ["C", 0.3333, 0.8333, 0.0687], ["C", 0.1667, 1.0, 0.0687], ["C", 0.3333, 0.3333, 0.0687], ["C", 0.5, 0.6667, 0.0687], ["C", 0.5, 0.1667, 0.0687], ["C", 0.6667, 0.5, 0.0687], ["C", 0.8333, 0.8333, 0.0687], ["C", 0.6667, 1.0, 0.0687], ["C", 0.8333, 0.3333, 0.0687], ["C", 0.0, 0.6667, 0.0687], ["C", 0.0, 0.1667, 0.0687], ["Si", 0.1667, 0.5, 0.1102], ["Si", 0.3333, 0.8333, 0.1102], ["Si", 0.1667, 1.0, 0.1102], ["Si", 0.3333, 0.3333, 0.1102], ["Si", 0.5, 0.6667, 0.1102], ["Si", 0.5, 0.1667, 0.1102], ["Si", 0.6667, 0.5, 0.1102], ["Si", 0.8333, 0.8333, 0.1102], ["Si", 0.6667, 1.0, 0.1102], ["Si", 0.8333, 0.3333, 0.1102], ["Si", 0.0, 0.6667, 0.1102], ["Si", 0.0, 0.1667, 0.1102], ["C", 0.1667, 0.6667, 0.124], ["C", 0.3333, 0.0, 0.124], ["C", 0.1667, 0.1667, 0.124], ["C", 0.3333, 0.5, 0.124], ["C", 0.5, 0.8333, 0.124], ["C", 0.5, 0.3333, 0.124], ["C", 0.6667, 0.6667, 0.124], ["C", 0.8333, 0.0, 0.124], ["C", 0.6667, 0.1667, 0.124], ["C", 0.8333, 0.5, 0.124], ["C", 0.0, 0.8333, 0.124], ["C", 0.0, 0.3333, 0.124], ["Si", 0.1667, 0.6667, 0.1653], ["Si", 0.3333, 0.0, 0.1653], ["Si", 0.1667, 0.1667, 0.1653], ["Si", 0.3333, 0.5, 0.1653], ["Si", 0.5, 0.8333, 0.1653], ["Si", 0.5, 0.3333, 0.1653], ["Si", 0.6667, 0.6667, 0.1653], ["Si", 0.8333, 0.0, 0.1653], ["Si", 0.6667, 0.1667, 0.1653], ["Si", 0.8333, 0.5, 0.1653], ["Si", 0.0, 0.8333, 0.1653], ["Si", 0.0, 0.3333, 0.1653], ["C", 1.0, 0.5, 0.1789], ["C", 0.1667, 0.8333, 0.1789], ["C", 0.0, 0.0, 0.1789], ["C", 0.1667, 0.3333, 0.1789], ["C", 0.3333, 0.6667, 0.1789], ["C", 0.3333, 0.1667, 0.1789], ["C", 0.5, 0.5, 0.1789], ["C", 0.6667, 0.8333, 0.1789], ["C", 0.5, 1.0, 0.1789], ["C", 0.6667, 0.3333, 0.1789], ["C", 0.8333, 0.6667, 0.1789], ["C", 0.8333, 0.1667, 0.1789], ["Si", 1.0, 0.5, 0.2203], ["Si", 0.1667, 0.8333, 0.2203], ["Si", 0.0, 0.0, 0.2203], ["Si", 0.1667, 0.3333, 0.2203], ["Si", 0.3333, 0.6667, 0.2203], ["Si", 0.3333, 0.1667, 0.2203], ["Si", 0.5, 0.5, 0.2203], ["Si", 0.6667, 0.8333, 0.2203], ["Si", 0.5, 1.0, 0.2203], ["Si", 0.6667, 0.3333, 0.2203], ["Si", 0.8333, 0.6667, 0.2203], ["Si", 0.8333, 0.1667, 0.2203], ["C", 0.1667, 0.6667, 0.2341], ["C", 0.3333, 0.0, 0.2341], ["C", 0.1667, 0.1667, 0.2341], ["C", 0.3333, 0.5, 0.2341], ["C", 0.5, 0.8333, 0.2341], ["C", 0.5, 0.3333, 0.2341], ["C", 0.6667, 0.6667, 0.2341], ["C", 0.8333, 0.0, 0.2341], ["C", 0.6667, 0.1667, 0.2341], ["C", 0.8333, 0.5, 0.2341], ["C", 0.0, 0.8333, 0.2341], ["C", 0.0, 0.3333, 0.2341], ["H", 0.1667, 0.6667, 0.2575], ["H", 0.3333, 0.0, 0.2575], ["H", 0.1667, 0.1667, 0.2575], ["H", 0.3333, 0.5, 0.2575], ["H", 0.5, 0.8333, 0.2575], ["H", 0.5, 0.3333, 0.2575], ["H", 0.6667, 0.6667, 0.2575], ["H", 0.8333, 0.0, 0.2575], ["H", 0.6667, 0.1667, 0.2575], ["H", 0.8333, 0.5, 0.2575], ["H", 0.0, 0.8333, 0.2575], ["H", 0.0, 0.3333, 0.2575], ["B", 0.2744, 0.0771, 0.716], ["B", 0.7713, 0.9027, 0.6994], ["B", 0.01, 0.1901, 0.8543], ["O", 0.0456, 0.9781, 0.7899], ["N", 0.6955, 0.9769, 0.6983], ["O", 0.585, 0.4435, 0.6813], ["N", 0.1709, 0.6428, 0.7853], ["O", 0.6821, 0.7018, 0.7798], ["O", 0.8948, 0.9407, 0.7138], ["O", 0.536, 0.9163, 0.9057], ["N", 0.7907, 0.145, 0.9636], ["O", 0.5196, 0.5092, 0.636], ["N", 0.5795, 0.0614, 0.7856], ["B", 0.6934, 0.6607, 0.9464], ["B", 0.6717, 0.8215, 0.7855], ["B", 0.1925, 0.784, 0.7816], ["B", 0.6121, 0.5597, 0.7905], ["N", 0.4782, 0.1165, 0.8583], ["O", 0.3655, 0.1732, 0.7364], ["O", 0.1358, 0.6603, 0.8467], ["B", 0.0338, 0.7015, 0.8428], ["N", 0.8226, 0.712, 0.6401], ["B", 0.033, 0.5259, 0.7755], ["Sc", 0.0217, 0.4417, 0.8327], ["B", 0.9746, 0.7537, 0.9482], ["O", 0.7038, 0.7142, 0.9189], ["O", 0.0257, 0.3094, 0.8706], ["O", 0.5299, 0.805, 0.7816], ["B", 0.993, 0.8883, 0.7109], ["O", 0.465, 0.4795, 0.7813], ["O", 0.0045, 0.8423, 0.6798], ["O", 0.7177, 0.4351, 0.7263], ["O", 0.9698, 0.0583, 0.8665], ["N", 0.6561, 0.1743, 0.6801], ["B", 0.168, 0.3178, 0.8118], ["B", 0.666, 0.1642, 0.9618], ["Sc", 0.2172, 0.996, 0.655], ["Sc", 0.5439, 0.2573, 0.7058], ["O", 0.6546, 0.9111, 0.8568], ["O", 0.0638, 0.3725, 0.9191], ["O", 0.9958, 0.3933, 0.7875], ["B", 0.3715, 0.6661, 0.7131], ["N", 0.01, 0.4835, 0.9615], ["O", 0.6935, 0.8795, 0.9654], ["N", 0.435, 0.1282, 0.9153], ["O", 0.4795, 0.9907, 0.6342], ["B", 0.5274, 0.8098, 0.8439], ["O", 0.3396, 0.3634, 0.6714], ["N", 0.7814, 0.2497, 0.8329], ["O", 0.4018, 0.5967, 0.9198], ["O", 0.7185, 0.7672, 0.6816], ["B", 0.5231, 0.9223, 0.7963], ["B", 0.4828, 0.4369, 0.6627], ["O", 0.1653, 0.8181, 0.6336], ["N", 0.7284, 0.2971, 0.7682], ["O", 0.3228, 0.4145, 0.8687], ["O", 0.9139, 0.5165, 0.6789], ["O", 0.4281, 0.348, 0.9238], ["O", 0.4639, 0.8718, 0.8244], ["O", 0.0271, 0.0232, 0.9649], ["O", 0.3399, 0.0677, 0.6912], ["N", 0.3995, 0.7227, 0.6861], ["B", 0.3732, 0.3339, 0.7881], ["O", 0.9992, 0.488, 0.6335], ["O", 0.5255, 0.0339, 0.9652], ["N", 0.2474, 0.4664, 0.8225], ["O", 0.793, 0.735, 0.8343], ["O", 0.7895, 0.161, 0.6364], ["Sc", 0.5536, 0.9068, 0.6628], ["B", 0.1187, 0.8154, 0.9043], ["B", 0.7924, 0.4256, 0.7499], ["Sc", 0.2898, 0.8922, 0.8473], ["O", 0.2258, 0.2917, 0.7859], ["O", 0.1691, 0.3167, 0.6342], ["B", 0.7082, 0.2156, 0.6507], ["Sc", 0.9368, 0.9394, 0.8244], ["Sc", 0.2721, 0.3728, 0.9093], ["O", 0.9003, 0.5855, 0.835], ["O", 0.8124, 0.0091, 0.9227], ["N", 0.8306, 0.6872, 0.9618], ["N", 0.2426, 0.8455, 0.8928], ["B", 0.2674, 0.2839, 0.6464], ["O", 0.6085, 0.1109, 0.7301], ["O", 0.7751, 0.9501, 0.7959], ["N", 0.0183, 0.9829, 0.6375], ["O", 0.3358, 0.6699, 0.6357], ["O", 0.3654, 0.6782, 0.9641], ["N", 0.4573, 0.6662, 0.8531], ["O", 0.1075, 0.8006, 0.964], ["B", 0.1551, 0.1055, 0.9489], ["N", 0.6728, 0.4987, 0.8087], ["O", 0.8161, 0.2567, 0.8986], ["B", 0.9566, 0.3099, 0.8983], ["Sc", 0.7999, 0.5949, 0.6912], ["O", 0.0751, 0.8451, 0.8436], ["B", 0.2878, 0.644, 0.6642], ["B", 0.9517, 0.8503, 0.6516], ["O", 0.1242, 0.8069, 0.7575], ["B", 0.4522, 0.1327, 0.8862], ["N", 0.3193, 0.1933, 0.6348], ["B", 0.3439, 0.5176, 0.8486], ["B", 0.7234, 0.7583, 0.6513], ["O", 0.1517, 0.563, 0.6745], ["B", 0.7671, 0.0086, 0.95], ["O", 0.2702, 0.9052, 0.7978], ["B", 0.0196, 0.5234, 0.6621], ["O", 0.345, 0.6096, 0.7379], ["Sc", 0.6148, 0.2703, 0.8117], ["N", 0.3, 0.1531, 0.9597], ["N", 0.9376, 0.5495, 0.7564], ["O", 0.1537, 0.351, 0.9634], ["B", 0.6343, 0.1508, 0.7599], ["O", 0.6676, 0.2929, 0.9647], ["Sc", 0.569, 0.7543, 0.8944], ["Sc", 0.2235, 0.0456, 0.7732], ["N", 0.0319, 0.2073, 0.8233], ["Sc", 0.3334, 0.5939, 0.7836], ["Sc", 0.388, 0.9149, 0.9275], ["Sc", 0.6785, 0.1137, 0.8692], ["B", 0.3984, 0.2181, 0.9331], ["B", 0.9947, 0.6973, 0.7464], ["N", 0.9968, 0.7928, 0.9175], ["O", 0.657, 0.8198, 0.6352], ["Sc", 0.9441, 0.9558, 0.9066], ["B", 0.0659, 0.4051, 0.9498], ["O", 0.1308, 0.9966, 0.723], ["N", 0.5451, 0.5855, 0.9619], ["B", 0.7849, 0.6102, 0.8264], ["O", 0.9294, 0.7397, 0.7258], ["O", 0.4078, 0.2336, 0.7952], ["Sc", 0.8307, 0.1784, 0.7973], ["B", 0.4374, 0.6171, 0.9488], ["O", 0.1347, 0.1314, 0.9202], ["O", 0.6736, 0.3069, 0.6354], ["B", 0.6711, 0.0933, 0.7034]]}, "structure_after_r2scan": {"lattice_angstrom": [[9.228, 5.328, 0.0], [-9.228, 5.328, 0.0], [0.0, 0.0, 45.708]], "sites_fractional": [["Si", 0.9985, 0.4971, 0.599], ["Si", 0.1635, 0.8259, 0.5986], ["Si", 0.0027, 0.996, 0.6009], ["Si", 0.1611, 0.3258, 0.5987], ["Si", 0.3291, 0.6619, 0.5998], ["Si", 0.3289, 0.1689, 0.5986], ["Si", 0.5007, 0.4964, 0.6002], ["Si", 0.6632, 0.8292, 0.5981], ["Si", 0.4918, 0.9965, 0.5991], ["Si", 0.6659, 0.3259, 0.6001], ["Si", 0.8313, 0.6712, 0.6011], ["Si", 0.8237, 0.1625, 0.6003], ["C", 0.1652, 0.6614, 0.5851], ["C", 0.3281, 0.9988, 0.5856], ["C", 0.1613, 0.1628, 0.5844], ["C", 0.3318, 0.4961, 0.5869], ["C", 0.4965, 0.8298, 0.5862], ["C", 0.5019, 0.3323, 0.5862], ["C", 0.6635, 0.6638, 0.5859], ["C", 0.8322, 0.998, 0.5878], ["C", 0.6612, 0.1612, 0.5848], ["C", 0.8305, 0.5003, 0.5878], ["C", 0.9976, 0.8292, 0.5854], ["C", 0.9943, 0.3278, 0.5865], ["Si", 0.1665, 0.6657, 0.5442], ["Si", 0.3324, 0.0003, 0.5445], ["Si", 0.1651, 0.1652, 0.5441], ["Si", 0.3334, 0.4994, 0.5449], ["Si", 0.4993, 0.8327, 0.5445], ["Si", 0.5007, 0.3332, 0.5447], ["Si", 0.6662, 0.6658, 0.5444], ["Si", 0.8338, 0.0002, 0.5451], ["Si", 0.6655, 0.1657, 0.5442], ["Si", 0.8327, 0.5007, 0.5452], ["Si", 0.9994, 0.8325, 0.5446], ["Si", 0.9986, 0.3317, 0.5447], ["C", 0.1667, 0.5, 0.5308], ["C", 0.3333, 0.8333, 0.5308], ["C", 0.1667, 1.0, 0.5308], ["C", 0.3333, 0.3333, 0.5308], ["C", 0.5, 0.6667, 0.5308], ["C", 0.5, 0.1667, 0.5308], ["C", 0.6667, 0.5, 0.5308], ["C", 0.8333, 0.8333, 0.5308], ["C", 0.6667, 1.0, 0.5308], ["C", 0.8333, 0.3333, 0.5308], ["C", 0.0, 0.6667, 0.5308], ["C", 0.0, 0.1667, 0.5308], ["Si", 0.1667, 0.5, 0.4894], ["Si", 0.3333, 0.8333, 0.4894], ["Si", 0.1667, 1.0, 0.4894], ["Si", 0.3333, 0.3333, 0.4894], ["Si", 0.5, 0.6667, 0.4894], ["Si", 0.5, 0.1667, 0.4894], ["Si", 0.6667, 0.5, 0.4894], ["Si", 0.8333, 0.8333, 0.4894], ["Si", 0.6667, 1.0, 0.4894], ["Si", 0.8333, 0.3333, 0.4894], ["Si", 0.0, 0.6667, 0.4894], ["Si", 0.0, 0.1667, 0.4894], ["C", 0.1667, 0.6667, 0.4756], ["C", 0.3333, 0.0, 0.4756], ["C", 0.1667, 0.1667, 0.4756], ["C", 0.3333, 0.5, 0.4756], ["C", 0.5, 0.8333, 0.4756], ["C", 0.5, 0.3333, 0.4756], ["C", 0.6667, 0.6667, 0.4756], ["C", 0.8333, 0.0, 0.4756], ["C", 0.6667, 0.1667, 0.4756], ["C", 0.8333, 0.5, 0.4756], ["C", 0.0, 0.8333, 0.4756], ["C", 0.0, 0.3333, 0.4756], ["Si", 0.1667, 0.6667, 0.4343], ["Si", 0.3333, 0.0, 0.4343], ["Si", 0.1667, 0.1667, 0.4343], ["Si", 0.3333, 0.5, 0.4343], ["Si", 0.5, 0.8333, 0.4343], ["Si", 0.5, 0.3333, 0.4343], ["Si", 0.6667, 0.6667, 0.4343], ["Si", 0.8333, 0.0, 0.4343], ["Si", 0.6667, 0.1667, 0.4343], ["Si", 0.8333, 0.5, 0.4343], ["Si", 0.0, 0.8333, 0.4343], ["Si", 0.0, 0.3333, 0.4343], ["C", 1.0, 0.5, 0.4206], ["C", 0.1667, 0.8333, 0.4206], ["C", 0.0, 0.0, 0.4206], ["C", 0.1667, 0.3333, 0.4206], ["C", 0.3333, 0.6667, 0.4206], ["C", 0.3333, 0.1667, 0.4206], ["C", 0.5, 0.5, 0.4206], ["C", 0.6667, 0.8333, 0.4206], ["C", 0.5, 1.0, 0.4206], ["C", 0.6667, 0.3333, 0.4206], ["C", 0.8333, 0.6667, 0.4206], ["C", 0.8333, 0.1667, 0.4206], ["Si", 1.0, 0.5, 0.3792], ["Si", 0.1667, 0.8333, 0.3792], ["Si", 0.0, 0.0, 0.3792], ["Si", 0.1667, 0.3333, 0.3792], ["Si", 0.3333, 0.6667, 0.3792], ["Si", 0.3333, 0.1667, 0.3792], ["Si", 0.5, 0.5, 0.3792], ["Si", 0.6667, 0.8333, 0.3792], ["Si", 0.5, 1.0, 0.3792], ["Si", 0.6667, 0.3333, 0.3792], ["Si", 0.8333, 0.6667, 0.3792], ["Si", 0.8333, 0.1667, 0.3792], ["C", 0.1667, 0.6667, 0.3654], ["C", 0.3333, 0.0, 0.3654], ["C", 0.1667, 0.1667, 0.3654], ["C", 0.3333, 0.5, 0.3654], ["C", 0.5, 0.8333, 0.3654], ["C", 0.5, 0.3333, 0.3654], ["C", 0.6667, 0.6667, 0.3654], ["C", 0.8333, 0.0, 0.3654], ["C", 0.6667, 0.1667, 0.3654], ["C", 0.8333, 0.5, 0.3654], ["C", 0.0, 0.8333, 0.3654], ["C", 0.0, 0.3333, 0.3654], ["H", 0.1667, 0.6667, 0.342], ["H", 0.3333, 0.0, 0.342], ["H", 0.1667, 0.1667, 0.342], ["H", 0.3333, 0.5, 0.342], ["H", 0.5, 0.8333, 0.342], ["H", 0.5, 0.3333, 0.342], ["H", 0.6667, 0.6667, 0.342], ["H", 0.8333, 0.0, 0.342], ["H", 0.6667, 0.1667, 0.342], ["H", 0.8333, 0.5, 0.342], ["H", 0.0, 0.8333, 0.342], ["H", 0.0, 0.3333, 0.342], ["Si", 0.0036, 0.498, 0.9975], ["Si", 0.1556, 0.8257, 0.9998], ["Si", 0.0063, 0.0048, 0.0013], ["Si", 0.1662, 0.3383, 0.9997], ["Si", 0.3392, 0.6703, 0.0002], ["Si", 0.3314, 0.1672, 0.9973], ["Si", 0.5112, 0.516, 0.9982], ["Si", 0.6743, 0.8429, 0.0009], ["Si", 0.5008, 0.0032, 0.0018], ["Si", 0.6699, 0.3328, 1.0], ["Si", 0.8333, 0.6698, 0.0002], ["Si", 0.8322, 0.1673, 0.0012], ["C", 0.1699, 0.6676, 0.0129], ["C", 0.3292, 0.9981, 0.0119], ["C", 0.1712, 0.1728, 0.0134], ["C", 0.3374, 0.5028, 0.0128], ["C", 0.5037, 0.8376, 0.0139], ["C", 0.5022, 0.3382, 0.0104], ["C", 0.6719, 0.6743, 0.0147], ["C", 0.84, 0.0052, 0.0145], ["C", 0.6663, 0.1682, 0.0159], ["C", 0.8361, 0.502, 0.0123], ["C", 0.999, 0.8353, 0.0147], ["C", 0.9997, 0.3329, 0.0143], ["Si", 0.1672, 0.6665, 0.0545], ["Si", 0.332, 0.9993, 0.0544], ["Si", 0.1676, 0.1682, 0.0548], ["Si", 0.334, 0.5001, 0.0546], ["Si", 0.5005, 0.8339, 0.0553], ["Si", 0.5, 0.3343, 0.0538], ["Si", 0.6678, 0.6679, 0.0553], ["Si", 0.8349, 0.001, 0.0555], ["Si", 0.6669, 0.1671, 0.056], ["Si", 0.834, 0.5, 0.0543], ["Si", 0.9994, 0.8334, 0.0554], ["Si", 0.9996, 0.3329, 0.055], ["C", 0.1667, 0.5, 0.0687], ["C", 0.3333, 0.8333, 0.0687], ["C", 0.1667, 1.0, 0.0687], ["C", 0.3333, 0.3333, 0.0687], ["C", 0.5, 0.6667, 0.0687], ["C", 0.5, 0.1667, 0.0687], ["C", 0.6667, 0.5, 0.0687], ["C", 0.8333, 0.8333, 0.0687], ["C", 0.6667, 1.0, 0.0687], ["C", 0.8333, 0.3333, 0.0687], ["C", 0.0, 0.6667, 0.0687], ["C", 0.0, 0.1667, 0.0687], ["Si", 0.1667, 0.5, 0.1102], ["Si", 0.3333, 0.8333, 0.1102], ["Si", 0.1667, 1.0, 0.1102], ["Si", 0.3333, 0.3333, 0.1102], ["Si", 0.5, 0.6667, 0.1102], ["Si", 0.5, 0.1667, 0.1102], ["Si", 0.6667, 0.5, 0.1102], ["Si", 0.8333, 0.8333, 0.1102], ["Si", 0.6667, 1.0, 0.1102], ["Si", 0.8333, 0.3333, 0.1102], ["Si", 0.0, 0.6667, 0.1102], ["Si", 0.0, 0.1667, 0.1102], ["C", 0.1667, 0.6667, 0.124], ["C", 0.3333, 0.0, 0.124], ["C", 0.1667, 0.1667, 0.124], ["C", 0.3333, 0.5, 0.124], ["C", 0.5, 0.8333, 0.124], ["C", 0.5, 0.3333, 0.124], ["C", 0.6667, 0.6667, 0.124], ["C", 0.8333, 0.0, 0.124], ["C", 0.6667, 0.1667, 0.124], ["C", 0.8333, 0.5, 0.124], ["C", 0.0, 0.8333, 0.124], ["C", 0.0, 0.3333, 0.124], ["Si", 0.1667, 0.6667, 0.1653], ["Si", 0.3333, 0.0, 0.1653], ["Si", 0.1667, 0.1667, 0.1653], ["Si", 0.3333, 0.5, 0.1653], ["Si", 0.5, 0.8333, 0.1653], ["Si", 0.5, 0.3333, 0.1653], ["Si", 0.6667, 0.6667, 0.1653], ["Si", 0.8333, 0.0, 0.1653], ["Si", 0.6667, 0.1667, 0.1653], ["Si", 0.8333, 0.5, 0.1653], ["Si", 0.0, 0.8333, 0.1653], ["Si", 0.0, 0.3333, 0.1653], ["C", 1.0, 0.5, 0.1789], ["C", 0.1667, 0.8333, 0.1789], ["C", 0.0, 0.0, 0.1789], ["C", 0.1667, 0.3333, 0.1789], ["C", 0.3333, 0.6667, 0.1789], ["C", 0.3333, 0.1667, 0.1789], ["C", 0.5, 0.5, 0.1789], ["C", 0.6667, 0.8333, 0.1789], ["C", 0.5, 1.0, 0.1789], ["C", 0.6667, 0.3333, 0.1789], ["C", 0.8333, 0.6667, 0.1789], ["C", 0.8333, 0.1667, 0.1789], ["Si", 1.0, 0.5, 0.2203], ["Si", 0.1667, 0.8333, 0.2203], ["Si", 0.0, 0.0, 0.2203], ["Si", 0.1667, 0.3333, 0.2203], ["Si", 0.3333, 0.6667, 0.2203], ["Si", 0.3333, 0.1667, 0.2203], ["Si", 0.5, 0.5, 0.2203], ["Si", 0.6667, 0.8333, 0.2203], ["Si", 0.5, 1.0, 0.2203], ["Si", 0.6667, 0.3333, 0.2203], ["Si", 0.8333, 0.6667, 0.2203], ["Si", 0.8333, 0.1667, 0.2203], ["C", 0.1667, 0.6667, 0.2341], ["C", 0.3333, 0.0, 0.2341], ["C", 0.1667, 0.1667, 0.2341], ["C", 0.3333, 0.5, 0.2341], ["C", 0.5, 0.8333, 0.2341], ["C", 0.5, 0.3333, 0.2341], ["C", 0.6667, 0.6667, 0.2341], ["C", 0.8333, 0.0, 0.2341], ["C", 0.6667, 0.1667, 0.2341], ["C", 0.8333, 0.5, 0.2341], ["C", 0.0, 0.8333, 0.2341], ["C", 0.0, 0.3333, 0.2341], ["H", 0.1667, 0.6667, 0.2575], ["H", 0.3333, 0.0, 0.2575], ["H", 0.1667, 0.1667, 0.2575], ["H", 0.3333, 0.5, 0.2575], ["H", 0.5, 0.8333, 0.2575], ["H", 0.5, 0.3333, 0.2575], ["H", 0.6667, 0.6667, 0.2575], ["H", 0.8333, 0.0, 0.2575], ["H", 0.6667, 0.1667, 0.2575], ["H", 0.8333, 0.5, 0.2575], ["H", 0.0, 0.8333, 0.2575], ["H", 0.0, 0.3333, 0.2575], ["B", 0.2733, 0.065, 0.7175], ["B", 0.7711, 0.8905, 0.6999], ["B", 0.0087, 0.1643, 0.8552], ["O", 0.0445, 0.9471, 0.7922], ["N", 0.6987, 0.9681, 0.698], ["O", 0.5838, 0.4321, 0.6818], ["N", 0.1819, 0.6221, 0.7825], ["O", 0.6806, 0.673, 0.7833], ["O", 0.8909, 0.9238, 0.7154], ["O", 0.5397, 0.9072, 0.9044], ["N", 0.7874, 0.1393, 0.9638], ["O", 0.5237, 0.5054, 0.6365], ["N", 0.5858, 0.0399, 0.7848], ["B", 0.695, 0.6556, 0.9466], ["B", 0.6715, 0.7944, 0.7875], ["B", 0.2022, 0.763, 0.7801], ["B", 0.6114, 0.5302, 0.7937], ["N", 0.4788, 0.0958, 0.8582], ["O", 0.3659, 0.1576, 0.738], ["O", 0.1415, 0.6338, 0.8456], ["B", 0.0376, 0.6731, 0.843], ["N", 0.8252, 0.7094, 0.6399], ["B", 0.0379, 0.5072, 0.7754], ["Sc", 0.015, 0.4091, 0.8337], ["B", 0.9759, 0.7443, 0.9485], ["O", 0.7083, 0.7114, 0.9191], ["O", 0.0152, 0.2777, 0.8721], ["O", 0.5315, 0.7808, 0.7825], ["B", 0.9928, 0.8754, 0.712], ["O", 0.4671, 0.4487, 0.7829], ["O", 0.0066, 0.8374, 0.6804], ["O", 0.7183, 0.4228, 0.7274], ["O", 0.9711, 0.0316, 0.8669], ["N", 0.655, 0.1639, 0.6801], ["B", 0.1688, 0.2939, 0.8123], ["B", 0.6646, 0.1604, 0.9613], ["Sc", 0.22, 0.9928, 0.6553], ["Sc", 0.544, 0.2449, 0.7069], ["O", 0.6608, 0.887, 0.8573], ["O", 0.0566, 0.3596, 0.9194], ["O", 0.997, 0.3752, 0.7884], ["B", 0.3846, 0.6456, 0.7125], ["N", 0.0125, 0.4817, 0.9616], ["O", 0.6952, 0.8752, 0.9653], ["N", 0.4314, 0.1143, 0.9149], ["O", 0.4796, 0.9885, 0.6345], ["B", 0.5332, 0.7903, 0.8434], ["O", 0.3402, 0.3616, 0.6714], ["N", 0.7814, 0.2219, 0.8331], ["O", 0.3998, 0.5878, 0.9201], ["O", 0.7188, 0.7557, 0.6819], ["B", 0.5271, 0.9016, 0.7962], ["B", 0.4841, 0.4304, 0.6632], ["O", 0.1663, 0.8154, 0.6338], ["N", 0.7299, 0.28, 0.7688], ["O", 0.3134, 0.4012, 0.8702], ["O", 0.9169, 0.5101, 0.6797], ["O", 0.427, 0.3365, 0.9232], ["O", 0.476, 0.8609, 0.825], ["O", 0.0266, 0.0173, 0.965], ["O", 0.3369, 0.059, 0.6921], ["N", 0.4063, 0.7089, 0.6861], ["B", 0.3723, 0.3037, 0.7893], ["O", 0.0033, 0.4884, 0.6339], ["O", 0.5234, 0.0292, 0.9649], ["N", 0.2513, 0.4432, 0.8219], ["O", 0.7934, 0.7043, 0.8382], ["O", 0.7902, 0.1565, 0.6364], ["Sc", 0.5534, 0.9005, 0.6628], ["B", 0.1193, 0.7968, 0.9045], ["B", 0.7937, 0.4104, 0.751], ["Sc", 0.2922, 0.8647, 0.8475], ["O", 0.2252, 0.262, 0.7866], ["O", 0.1685, 0.314, 0.6345], ["B", 0.707, 0.2085, 0.6507], ["Sc", 0.9324, 0.9066, 0.8265], ["Sc", 0.2671, 0.3604, 0.9106], ["O", 0.901, 0.555, 0.8375], ["O", 0.8161, 0.0065, 0.9229], ["N", 0.8314, 0.6827, 0.9621], ["N", 0.242, 0.8213, 0.893], ["B", 0.267, 0.2818, 0.6466], ["O", 0.6078, 0.0999, 0.7297], ["O", 0.7755, 0.9228, 0.7975], ["N", 0.0202, 0.9795, 0.6381], ["O", 0.3385, 0.6696, 0.636], ["O", 0.3682, 0.677, 0.964], ["N", 0.4574, 0.6471, 0.8525], ["O", 0.1082, 0.794, 0.9647], ["B", 0.1551, 0.0982, 0.9489], ["N", 0.6702, 0.4699, 0.8124], ["O", 0.8085, 0.2411, 0.8991], ["B", 0.9482, 0.2886, 0.899], ["Sc", 0.7979, 0.5826, 0.6925], ["O", 0.0783, 0.8165, 0.8433], ["B", 0.2921, 0.637, 0.6646], ["B", 0.9536, 0.8464, 0.6522], ["O", 0.1306, 0.7884, 0.7568], ["B", 0.4514, 0.1187, 0.8857], ["N", 0.3197, 0.191, 0.6353], ["B", 0.341, 0.4989, 0.8485], ["B", 0.7231, 0.7494, 0.6515], ["O", 0.1555, 0.5583, 0.675], ["B", 0.7683, 0.0053, 0.9501], ["O", 0.2777, 0.8813, 0.7971], ["B", 0.0234, 0.5202, 0.6627], ["O", 0.3658, 0.5832, 0.7366], ["Sc", 0.6119, 0.2426, 0.8136], ["N", 0.2996, 0.1465, 0.9596], ["N", 0.9399, 0.5334, 0.7571], ["O", 0.1551, 0.3489, 0.9633], ["B", 0.6362, 0.1352, 0.7599], ["O", 0.6658, 0.2885, 0.9648], ["Sc", 0.5669, 0.7373, 0.8938], ["Sc", 0.2204, 0.0199, 0.7745], ["N", 0.0328, 0.1878, 0.8244], ["Sc", 0.3399, 0.5676, 0.7829], ["Sc", 0.3905, 0.9007, 0.9272], ["Sc", 0.6758, 0.088, 0.8704], ["B", 0.3972, 0.2064, 0.9326], ["B", 0.9982, 0.6802, 0.7464], ["N", 0.9992, 0.7799, 0.9179], ["O", 0.6578, 0.8145, 0.6358], ["Sc", 0.9391, 0.9382, 0.9079], ["B", 0.0637, 0.3997, 0.9497], ["O", 0.1293, 0.9839, 0.7247], ["N", 0.5461, 0.582, 0.9619], ["B", 0.7847, 0.5796, 0.8298], ["O", 0.9321, 0.7256, 0.7264], ["O", 0.4048, 0.2028, 0.7971], ["Sc", 0.8303, 0.1549, 0.7968], ["B", 0.4376, 0.6124, 0.9489], ["O", 0.1331, 0.121, 0.9202], ["O", 0.6745, 0.3026, 0.6357], ["B", 0.6725, 0.0834, 0.7033]]}, "definitions": "The barrier for holes is the channel's valence edge less the insulator's, and that for electrons is the insulator's conduction edge less the channel's. By our own rule, the glass's valence edge passes over one filled level for every 20 anions, which in oxides usually puts it 0.2 to 0.7 eV under the highest, and with nitrogen can put it further. Its conduction edge passes over up to as many empty levels that are spread over fewer than ten atoms.", "run_times": ["r²SCAN and HSE06 on the channel's crystal (8 atoms): 8 s on 16 vCPUs (Intel Xeon).", "melt, quench and vibrations of the glass with PET-MAD, 6 runs (129 atoms): 2,625 to 3,085 s each on 4 vCPUs (AMD EPYC).", "r²SCAN relaxation of the glass in the DFT code, 6 runs (129 atoms): 164 to 560 s each on 16 vCPUs (AMD EPYC, Intel Xeon).", "levels of the glass in the DFT code, once with HSE06 and twice with dielectric-dependent PBE0, 6 runs (129 atoms): 253 to 499 s each on 16 vCPUs (AMD EPYC).", "melt and quench of the insulator on the channel with PET-MAD, 10 runs (303 atoms): 609 to 1,856 s each on 16 vCPUs (AMD EPYC, Intel Xeon).", "r²SCAN relaxation of the stack in the DFT code, 10 runs (399 atoms): 213 to 675 s each on 16 vCPUs (Intel Xeon)."]}